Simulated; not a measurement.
{"formula": "BaNd2ZnO5", "space_group": "I4/mcm", "property": "the electronic and static permittivities, Born charges and optical vibrations at Γ", "method": {"name": "the dielectric response, starting from the crystal as relaxed in r²SCAN+D4", "program": "our DFT code", "run_in": "r²SCAN+D4", "as_run": ["Our DFT code calculated the response to a field by perturbation theory in r²SCAN, and the vibrations at Γ from displacements in r²SCAN+D4, for the relaxed crystal."], "by_quantity": ["birefringence: r²SCAN, of the electrons alone, at long wavelengths; in size", "electronic permittivity: r²SCAN", "refractive index: r²SCAN, of the electrons alone, at long wavelengths"], "in_general": "Perturbation theory gives the electronic permittivity and, except in most magnets, the Born charges. Where it can't take the ground state's functional, another stands in. Harmonic vibrations give the ions' part. Against measurements, r²SCAN's electronic permittivity was typically 5% off (HSE06's 2%), at worst 31% high or 66% low, and the top frequency 3%. Across 120 crystals, r²SCAN's static permittivity was typically 4% off below 20, and 21% above. Our DFT code gives the electrons' response and force constants. A repeat uses VASP. Our own scripts take slopes where runs give only forces or Berry phases, impose symmetry and sum rules, find the modes, and apply Gonze and Lee's formulas.", "caveats": ["Our PAW files hold the 4f electrons of Nd in the core, as those of a trivalent ion, so its 4f moments and levels are left out unless a method treats that shell by name."]}, "notes": ["Our DFT code calculated the response to a field by perturbation theory in r²SCAN, and the vibrations at Γ from displacements in r²SCAN+D4, for the relaxed crystal."], "values": {"electronic_permittivity": "4.45 (in r²SCAN)", "static_permittivity": 23.6, "refractive_index": "2.109 (in r²SCAN)", "birefringence": "0.022 (in r²SCAN)", "lowest_optical_vibration_at_Γ_in_cm⁻¹": 77, "highest_vibration_at_Γ_without_the_longitudinal_shift_in_cm⁻¹": 655, "highest_vibration_at_Γ_with_the_longitudinal_shift_in_cm⁻¹": 663}, "structure": {"cell": {"a": 6.755, "c": 11.532}, "sites": [["Ba", "4a", 0, 0, 0.25], ["Nd", "8h", 0.1723, 0.6723, 0], ["Zn", "4b", 0, 0.5, 0.25], ["O", "4c", 0, 0, 0], ["O", "16l", 0.1444, 0.6444, 0.3686]], "relaxed_in": "r²SCAN+D4", "starting_structure": "a measured one from the Crystallography Open Database"}, "notes_on_the_results": {"notes": ["Electronic permittivity ε∞, with the ions held: 4.48 in the plane of a and b and 4.39 along c, with a mean of 4.45. Well below the gap and above the vibrations, the mean gives a refractive index of 2.109, and the birefringence is 0.022, with the lower index for a field along c.", "Born charges in e, as means over directions: Ba +2.71 (principal values +2.53, +2.53 and +3.07), Nd +3.98 (principal values +3.52, +3.98 and +4.44), Zn +1.99 (principal values +1.69, +1.69 and +2.60), O1 −2.64 (principal values −2.95, −2.95 and −2.02), O2 −2.50 (principal values −3.02, −2.28 and −2.21).", "Static permittivity, with the ions free and the cell held: 24.3 in the plane of a and b and 22.2 along c, with a mean of 23.6. Of the 19.2 that the ions add to the mean, 6.05 comes from the vibration at 184 cm⁻¹ (kinetic energy 46% Nd and 43% O), 2.98 from that at 206 cm⁻¹ (51% O, 34% Zn and 13% Nd) and 2.53 from that at 111 cm⁻¹ (71% Ba and 12% O). The lowest vibration that adds 0.1 or more is at 101 cm⁻¹ (69% Ba and 29% Nd), and adds 0.43. The polar vibrations' mean frequency, weighted by what each adds and taken over inverse squares, is 171 cm⁻¹.", "Optical vibrations at Γ, without the longitudinal shift, run from 77 to 655 cm⁻¹, and number 51. The lowest one's kinetic energy is 76% Ba and 22% Nd, and the highest one's 100% O. With the field that a long polar wave brings, the highest frequency in any direction is 663 cm⁻¹, and that vibration's kinetic energy is 88% O."]}, "run_times": {"this_calculation": ["Our DFT code, r²SCAN+D4 finite-difference Γ-point phonons with their ground state (18 atoms, 32 k-points): 2.2 min on 16 vCPUs (Intel Xeon).", "Our DFT code, r²SCAN DFPT permittivity and Born charges with their ground state (18 atoms, 32 k-points, 64-point k-mesh for the field's response in a reduced basis): 73 s on 16 vCPUs (AMD EPYC).", "Together these used 55 vCPU-minutes."]}}